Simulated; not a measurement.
{"material": "HfO2 with Ti on 18.8% of the cation sites, stress-free", "wanted": "its permittivity, stiffness and piezoelectric constants", "series": ["Fluorite oxides with 6 Ti on cation sites, in a cell of 32 formula units, stress-free: the host changes", "HfO2 with 6 X on cation sites, in a cell of 32 formula units, stress-free: the element X changes", "HfO2 with n Ti on cation sites, in a cell of 32 formula units, stress-free: the number n changes"], "method": "Plane-wave PAW DFT in our DFT code, at 0 K, in a neutral periodic cell of 32 formula units, Hf26Ti6O64, with a smooth cutoff centred at 570 eV (510 in HSE06). Structures were searched with the learned potential PET-MAD, and relaxed on the forces of r²SCAN+rVV10. The cations are in one fixed quasi-random arrangement. The search for the tetragonal phase leans against forms in which Hf and Zr lose their eighth bond, so such a form can lie lower. The cell's edges are relaxed and its angles held, but for the monoclinic one. Values in r²SCAN, PBEsol, LDA and HSE06 are each relaxed again in that functional, on its own lattice. Gaps are between the last filled and the first empty level on four k-points that include Γ, after a search for lower electronic states. Optical permittivities and Born charges are by perturbation theory, on k-points that our DFT code refines. The ions' harmonic response, the stiffness and the Berry phases are by finite differences on the k-point (¼, ¼, ¼), and in HSE06 on those four points.", "definitions": "Permittivities are relative and at fixed strain, stiffnesses are at fixed field, and piezoelectric constants are the proper ones. All are those of one domain, with no part from moving walls, hopping defects or a change of phase. Axes 1, 2 and 3 are x, y and z, which lie along or near each cell's a, b and c. In the polar phase a is the long axis, and c points along the polarisation as counted from the fluorite structure. The tetragonal phase has a cell like the fluorite's, and its fourfold axis is that of its largest shift, which is usually a. d33f is along c, with the plane across it clamped. A mean is a third of the trace. The effective polar frequency is that at which one vibration with all the Born charges' strength would give the ions' part of the permittivity. The shifts are means along axis 3, for a field or a strain along it, and linearity is tested only there. Coordinations are Hoppe's effective ones.", "known_errors": ["Mean errors of r²SCAN+rVV10 against measurements at room temperature, with marks that were set beforehand: monoclinic and polar fluorites' static permittivity, 17% on 4 values (mark 25%); bulk yttria-stabilised zirconia's static permittivity, 21% on 4 values (mark 20%) and 44% on 1 change with doping, which misses; doped tetragonal and cubic films' static permittivity, 41% on 6 values (mark 25%), which misses; yttria-stabilised zirconia's optical permittivity, 9% on 1 value (mark 10%).", "For HfO2 and its alloys alone, the sizes were off by these amounts: static permittivity −31 to +145% (8 values).", "For ZrO2 and its alloys alone, the sizes were off by these amounts: static permittivity −11 to +27% (6 values); optical permittivity +9% (1 value).", "Laboratories differ by up to about half on these permittivities. Stiffnesses, piezoelectric constants, strained films and uncompensated vacancies weren't checked against measurements.", "Against denser k-meshes, in one or two doped cells, the semilocal permittivities, stiffnesses and e33 moved by 0.2% at most, and the shears' e by under 2%, but the one k-point splits tetragonal HfO2's two equal principal values by up to 6%.", "In 16 polar cells VASP, along our DFT code's patterns of shifts, differed on average by 2.9% in the ions' part of ε33, 3.7% in e33 and 0.6% in C33.", "In 3 doped hafnias, the standard deviation between two or three quasi-random arrangements was 0 to 2% in the monoclinic phase's mean static permittivity, 1 to 5% in the polar one's, 18 to 39% in the tetragonal one's and 7 to 43% in e33.", "In 5 doped zirconias, the standard deviation between two or three quasi-random arrangements was 0 to 1% in the monoclinic phase's mean static permittivity, 1 to 10% in the polar one's, 2 to 7% in the tetragonal one's and 3 to 32% in e33."], "doubts": ["Some of these results are doubtful; see the notes after them."], "phases": {"polar orthorhombic (Pca2₁)": {"mean_static_permittivity": {"r²SCAN+rVV10": 27.3, "r²SCAN": 31.3, "PBEsol": 28.9, "LDA": 26.2, "HSE06": 28.8}, "static_permittivity_11_22_33": {"r²SCAN+rVV10": [23.1, 30.4, 28.4], "r²SCAN": [23.7, 35.4, 34.7], "PBEsol": [25.0, 32.6, 29.0], "LDA": [23.7, 29.7, 25.3], "HSE06": [22.0, 30.8, 33.6]}, "mean_optical_permittivity": {"r²SCAN+rVV10": 5.13, "r²SCAN": 5.06, "PBEsol": 5.59, "LDA": 5.64, "HSE06": 4.61}, "e33_C_per_m2": {"r²SCAN+rVV10": -2.02, "r²SCAN": -2.94, "PBEsol": -1.86, "LDA": -1.62, "HSE06": -2.87}, "e31_C_per_m2": {"r²SCAN+rVV10": -3.69, "r²SCAN": -5.87, "PBEsol": -3.42, "LDA": -2.26, "HSE06": -5.57}, "e32_C_per_m2": {"r²SCAN+rVV10": -2.45, "r²SCAN": -3.33, "PBEsol": -2.3, "LDA": -1.86, "HSE06": -2.86}, "e15_C_per_m2": {"r²SCAN+rVV10": -0.79, "r²SCAN": -1.11, "PBEsol": -0.79, "LDA": -0.5, "HSE06": -1.12}, "e24_C_per_m2": {"r²SCAN+rVV10": 0.7, "r²SCAN": 0.45, "PBEsol": 0.76, "LDA": 0.87, "HSE06": 0.18}, "d33_pm_per_V": {"r²SCAN+rVV10": -2.9, "r²SCAN": -9.3, "PBEsol": -2.5, "LDA": -2.2, "HSE06": -16.3}, "d31_pm_per_V": {"r²SCAN+rVV10": -12.1, "r²SCAN": -45.9, "PBEsol": -11.1, "LDA": -4.5, "HSE06": -89.5}, "d32_pm_per_V": {"r²SCAN+rVV10": -2.7, "r²SCAN": -3.7, "PBEsol": -2.7, "LDA": -2.3, "HSE06": 2.6}, "d15_pm_per_V": {"r²SCAN+rVV10": -10.9, "r²SCAN": -27.2, "PBEsol": -11.7, "LDA": -5.6, "HSE06": -57.5}, "d24_pm_per_V": {"r²SCAN+rVV10": 7.6, "r²SCAN": 6.7, "PBEsol": 9.1, "LDA": 9.8, "HSE06": 1.8}, "d33f_pm_per_V": {"r²SCAN+rVV10": -5.53, "r²SCAN": -8.99, "PBEsol": -5.28, "LDA": -4.2, "HSE06": -8.53}, "C11_C22_C33_GPa": {"r²SCAN+rVV10": [286, 386, 379], "r²SCAN": [150, 356, 349], "PBEsol": [285, 369, 363], "LDA": [380, 404, 390], "HSE06": [70, 348, 334]}, "C23_C13_C12_GPa": {"r²SCAN+rVV10": [110, 60, 96], "r²SCAN": [87, -1, 37], "PBEsol": [109, 66, 99], "LDA": [130, 107, 145], "HSE06": [91, -26, 27]}, "C44_C55_C66_GPa": {"r²SCAN+rVV10": [88, 75, 127], "r²SCAN": [83, 50, 113], "PBEsol": [81, 69, 120], "LDA": [88, 89, 136], "HSE06": [84, 20, 96]}, "Hill_bulk_and_shear_moduli_GPa": {"r²SCAN+rVV10": [172, 106], "r²SCAN": [104, 89], "PBEsol": [171, 100], "LDA": [215, 113], "HSE06": [76, 66]}, "gap_eV": {"r²SCAN+rVV10": 3.1, "r²SCAN": 3.14, "PBEsol": 2.72, "LDA": 2.7, "HSE06": 4.64}, "lattice_constants_A": {"r²SCAN+rVV10": [5.208, 4.959, 5.003], "r²SCAN": [5.251, 4.973, 5.023], "PBEsol": [5.203, 4.959, 5.0], "LDA": [5.145, 4.917, 4.952], "HSE06": [5.31, 4.973, 5.036]}, "what_explains_them_in_r²SCAN+rVV10": {"volume_per_cation_site_A3": 32.31, "density_g_per_cm3": 9.56, "by_element": {"Ti": {"coordination": 5.9, "bond_A": 2.011, "bader_charge_e": 2.35, "mean_born_charge_e": 5.23, "shift_against_O_pm_per_MV_per_cm": 1.23, "shift_against_O_pm_per_percent_of_strain": -1.77}, "Hf": {"coordination": 6.7, "bond_A": 2.123, "bader_charge_e": 2.73, "mean_born_charge_e": 5.28, "shift_against_O_pm_per_MV_per_cm": 0.83, "shift_against_O_pm_per_percent_of_strain": -1.21}, "O": {"coordination": 3.3, "bond_A": 2.098, "bader_charge_e": -1.33, "mean_born_charge_e": -2.63}}, "largest_shear_stress_that_the_held_shape_leaves_GPa": 0.5, "anions'_mean_polar_shift_A": 0.274, "effective_polar_frequency_per_cm": 285, "ions'_part_of_the_permittivity_33": {"linear": 23.4, "between fields of ±1 MV/cm": 23.4}, "with_the_ions_clamped": {"e33_C_per_m2": 0.66, "C33_GPa": 456}, "ions'_part_of_e33_C_per_m2": {"linear": -2.68, "between strains of ±0.5%": -2.69}}}, "tetragonal (P4₂/nmc)": {"mean_static_permittivity": {"r²SCAN+rVV10": 45.4, "r²SCAN": 30.8, "PBEsol": 39.5, "LDA": 42.2, "HSE06": 29.7}, "static_permittivity's_principal_values": {"r²SCAN+rVV10": [18.9, 36.3, 80.9], "r²SCAN": [18.6, 35.9, 38.1], "PBEsol": [20.2, 34.9, 63.4], "LDA": [20.4, 44.2, 62.1], "HSE06": [18.7, 33.9, 36.6]}, "mean_optical_permittivity": {"r²SCAN+rVV10": 5.0, "r²SCAN": 4.91, "PBEsol": 5.44, "LDA": 5.51, "HSE06": 4.56}, "gap_eV": {"r²SCAN+rVV10": 3.45, "r²SCAN": 3.52, "PBEsol": 3.05, "LDA": 2.98, "HSE06": 4.89}, "lattice_constants_A": {"r²SCAN+rVV10": [5.219, 5.016, 5.016], "r²SCAN": [5.266, 5.045, 5.028], "PBEsol": [5.214, 5.016, 5.017], "LDA": [5.135, 4.98, 4.969], "HSE06": [5.265, 5.046, 5.03]}, "share_of_Hf_and_Zr_with_eight_bonds_of_those_that_vacancies_allow": {"r²SCAN+rVV10": 0.5, "r²SCAN": 0.19, "PBEsol": 0.42, "LDA": 0.5, "HSE06": 0.19}, "no_value": {"r²SCAN+rVV10": "It's unstable against some strain, so nothing that rests on its stiffness is given."}, "what_explains_them_in_r²SCAN+rVV10": {"volume_per_cation_site_A3": 32.83, "density_g_per_cm3": 9.408, "by_element": {"Ti": {"coordination": 5.0, "bond_A": 1.931, "bader_charge_e": 2.35, "mean_born_charge_e": 5.26, "shift_against_O_pm_per_MV_per_cm": 1.77}, "Hf": {"coordination": 6.3, "bond_A": 2.117, "bader_charge_e": 2.73, "mean_born_charge_e": 5.29, "shift_against_O_pm_per_MV_per_cm": 2.18}, "O": {"coordination": 3.0, "bond_A": 2.075, "bader_charge_e": -1.33, "mean_born_charge_e": -2.64}}, "largest_shear_stress_that_the_held_shape_leaves_GPa": 0.3, "anions'_mean_tetragonal_shift_along_a_b_c_A": [0.36, 0.03, 0.01], "effective_polar_frequency_per_cm": 211, "ions'_part_of_the_permittivity_33": {"linear": 57.5, "between fields of ±1 MV/cm": 51.4}}}, "monoclinic (P2₁/c)": {"mean_static_permittivity": {"r²SCAN+rVV10": 20.4, "r²SCAN": 20.8, "PBEsol": 21.1, "LDA": 20.2, "HSE06": 20.6}, "static_permittivity's_principal_values": {"r²SCAN+rVV10": [15.9, 21.3, 24.0], "r²SCAN": [16.1, 21.3, 24.9], "PBEsol": [16.6, 21.8, 24.9], "LDA": [15.9, 21.2, 23.6], "HSE06": [15.9, 20.7, 25.3]}, "mean_optical_permittivity": {"r²SCAN+rVV10": 4.95, "r²SCAN": 4.9, "PBEsol": 5.36, "LDA": 5.41, "HSE06": 4.52}, "Hill_bulk_and_shear_moduli_GPa": {"r²SCAN+rVV10": [182, 97]}, "gap_eV": {"r²SCAN+rVV10": 3.27, "r²SCAN": 3.31, "PBEsol": 2.9, "LDA": 2.88, "HSE06": 4.69}, "lattice_constants_A": {"r²SCAN+rVV10": [5.237, 5.04, 5.127], "r²SCAN": [5.27, 5.063, 5.127], "PBEsol": [5.241, 5.044, 5.124], "LDA": [5.18, 4.994, 5.089], "HSE06": [5.28, 5.074, 5.117]}, "what_explains_them_in_r²SCAN+rVV10": {"angles_deg": [90.0, 90.0, 99.3], "volume_per_cation_site_A3": 33.38, "density_g_per_cm3": 9.252, "by_element": {"Ti": {"coordination": 5.8, "bond_A": 2.002, "bader_charge_e": 2.35, "mean_born_charge_e": 5.07, "shift_against_O_pm_per_MV_per_cm": 0.79}, "Hf": {"coordination": 6.7, "bond_A": 2.119, "bader_charge_e": 2.72, "mean_born_charge_e": 5.22, "shift_against_O_pm_per_MV_per_cm": 0.52}, "O": {"coordination": 3.4, "bond_A": 2.098, "bader_charge_e": -1.33, "mean_born_charge_e": -2.59}}, "largest_shear_stress_that_the_held_shape_leaves_GPa": 0.4, "effective_polar_frequency_per_cm": 335, "ions'_part_of_the_permittivity_33": {"linear": 16.4, "between fields of ±1 MV/cm": 16.4}}}}, "changes": {"from": "HfO2, stress-free", "the polar phase's mean static permittivity": {"r²SCAN+rVV10": 6.4, "r²SCAN": 9.7, "PBEsol": 6.6, "LDA": 5.1, "HSE06": 8.0, "methods_agree_on_the_sign": "yes"}, "the polar phase's e33, in C/m²": {"r²SCAN+rVV10": -0.62, "r²SCAN": -1.67, "PBEsol": -0.52, "LDA": -0.15, "HSE06": -1.57, "methods_agree_on_the_sign": "yes"}, "the polar phase's d33 with its plane clamped, in pm/V": {"r²SCAN+rVV10": -2.11, "r²SCAN": -5.89, "PBEsol": -1.86, "LDA": -0.56, "HSE06": -5.42, "methods_agree_on_the_sign": "yes"}, "the tetragonal phase's mean static permittivity": {"r²SCAN+rVV10": -34.2, "r²SCAN": -91.3, "PBEsol": -45.9, "LDA": -14.0, "HSE06": -51.6, "methods_agree_on_the_sign": "yes"}, "the monoclinic phase's mean static permittivity": {"r²SCAN+rVV10": 3.1, "r²SCAN": 3.2, "PBEsol": 2.9, "LDA": 2.7, "HSE06": 3.6, "methods_agree_on_the_sign": "yes"}}, "r²SCAN+rVV10_structure_of_the_polar_phase": {"cell_A": [[10.417, 0.0, 0.0], [0.0, 9.918, 0.0], [0.0, 0.0, 10.006]], "fractional_positions": {"Ti": "0.9791 0.9958 0.9991; 0.7676 0.4936 0.7480; 0.5143 0.7509 0.7465; 0.4826 0.4948 0.4972; 0.5178 0.2563 0.2548; 0.2720 0.5003 0.7390", "Hf": "0.9846 0.9920 0.5009; 0.0146 0.7580 0.7515; 0.0163 0.7598 0.2480; 0.9801 0.4886 0.9982; 0.9854 0.4923 0.5031; 0.0141 0.2576 0.7518; 0.0165 0.2586 0.2526; 0.7637 0.9880 0.7511; 0.7662 0.9937 0.2469; 0.7332 0.7551 0.9965; 0.7341 0.7551 0.5002; 0.7641 0.4892 0.2525; 0.7290 0.2593 0.0032; 0.7338 0.2626 0.5038; 0.4846 0.9909 0.9977; 0.4872 0.9900 0.5031; 0.5164 0.7581 0.2503; 0.4823 0.4888 0.0028; 0.5169 0.2637 0.7496; 0.2670 0.9892 0.7529; 0.2659 0.9937 0.2472; 0.2339 0.7583 0.0018; 0.2353 0.7584 0.4991; 0.2684 0.4867 0.2523; 0.2335 0.2590 0.9952; 0.2394 0.2616 0.5036", "O": "0.8634 0.8527 0.8735; 0.8845 0.8534 0.6246; 0.8654 0.8542 0.3737; 0.8878 0.8596 0.1199; 0.9302 0.5869 0.8161; 0.8144 0.5868 0.5742; 0.9338 0.5889 0.3210; 0.8137 0.5883 0.0725; 0.8545 0.3595 0.8705; 0.8870 0.3565 0.6256; 0.8674 0.3544 0.3759; 0.8819 0.3502 0.1242; 0.9346 0.0859 0.8268; 0.8172 0.0906 0.5740; 0.9319 0.0899 0.3210; 0.8187 0.0861 0.0638; 0.6082 0.8791 0.8680; 0.6331 0.8879 0.6235; 0.6171 0.8981 0.3722; 0.6357 0.8932 0.1206; 0.6842 0.6483 0.8093; 0.5593 0.6509 0.5659; 0.6837 0.6606 0.3193; 0.5653 0.6582 0.0702; 0.6113 0.3924 0.8799; 0.6436 0.3972 0.6346; 0.6091 0.3961 0.3835; 0.6288 0.3946 0.1319; 0.6788 0.1527 0.8275; 0.5699 0.1596 0.5735; 0.6819 0.1683 0.3154; 0.5645 0.1592 0.0799; 0.3642 0.8527 0.8746; 0.3899 0.8474 0.6289; 0.3680 0.8609 0.3758; 0.3849 0.8543 0.1250; 0.4369 0.6003 0.8127; 0.3159 0.5845 0.5695; 0.4339 0.5901 0.3298; 0.3168 0.5879 0.0734; 0.3573 0.3690 0.8673; 0.3936 0.3636 0.6195; 0.3707 0.3539 0.3745; 0.3865 0.3474 0.1262; 0.4326 0.0937 0.8216; 0.3196 0.0878 0.5699; 0.4386 0.1005 0.3164; 0.3138 0.0858 0.0639; 0.1113 0.8921 0.8797; 0.1357 0.8950 0.6266; 0.1171 0.8958 0.3758; 0.1353 0.8924 0.1265; 0.1879 0.6474 0.8132; 0.0661 0.6635 0.5674; 0.1857 0.6604 0.3182; 0.0653 0.6575 0.0659; 0.1066 0.3864 0.8803; 0.1431 0.3995 0.6342; 0.1188 0.3954 0.3799; 0.1332 0.3889 0.1274; 0.1844 0.1594 0.8161; 0.0678 0.1639 0.5678; 0.1850 0.1621 0.3194; 0.0625 0.1468 0.0668"}}, "notes_on_the_results": {"doubts": ["The polar phase's softest strain has a modulus of 73 GPa in r²SCAN+rVV10, 44 GPa in r²SCAN, 68 GPa in PBEsol, 88 GPa in LDA and 19 GPa in HSE06, so the constants d that involve it are uncertain.", "The methods disagree widely on the polar phase's e33, in C/m²: from -2.94 to -1.62.", "In every method the tetragonal cell has distorted with the cell's own period, and only 19 to 50% of the Hf and Zr that could have eight bonds keep them. That can halve its permittivity.", "In r²SCAN+rVV10 the tetragonal cell would deform if it were wholly free, so its permittivity is only that of a held cell. The other methods weren't tested for that."]}, "run_times": ["one phase's search with PET-MAD, and its r²SCAN+rVV10 relaxations in our DFT code, 3 runs (96 atoms): 242 to 642 s each on 4 vCPUs (AMD EPYC).", "one phase's search with PET-MAD, and its r²SCAN+rVV10 relaxations in our DFT code, 3 runs (96 atoms): 260 to 508 s each on 8 vCPUs (AMD EPYC).", "r²SCAN+rVV10 relaxations and responses to fields and strains, for 3 phases, in our DFT code (96 atoms): 2,966 s on 16 vCPUs (AMD EPYC).", "the phases relaxed again in r²SCAN, in our DFT code, with steps from PET-MAD (96 atoms): 472 s on 4 vCPUs (AMD EPYC).", "r²SCAN relaxations and responses to fields and strains, for 3 phases, in our DFT code (96 atoms): 2,884 s on 8 vCPUs (AMD EPYC).", "the phases relaxed again in PBEsol, in our DFT code, with steps from PET-MAD (96 atoms): 151 s on 4 vCPUs (AMD EPYC).", "PBEsol relaxations and responses to fields and strains, for 3 phases, in our DFT code (96 atoms): 2,062 s on 8 vCPUs (AMD EPYC).", "the phases relaxed again in LDA, in our DFT code, with steps from PET-MAD (96 atoms): 252 s on 4 vCPUs (AMD EPYC).", "LDA relaxations and responses to fields and strains, for 3 phases, in our DFT code (96 atoms): 1,883 s on 8 vCPUs (AMD EPYC).", "HSE06 relaxations and responses to fields and strains, for 3 phases, in our DFT code (96 atoms): 523 s on one H200."]}